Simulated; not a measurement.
{"film": "amorphous Ga–Zn oxide (Ga:Zn = 5:1)", "defect": "an oxygen vacancy", "series": "Oxygen vacancies in amorphous Ga–Zn oxide (Ga:Zn = 5:1), from site to site", "method": "Plane-wave PAW DFT in our DFT code, at the one k-point (¼, ¼, ¼) and at the film's own fixed lattice. r²SCAN found the structures, with the middle of a smooth cutoff at 330 eV in the searches and then at 540 eV. HSE06, DD-PBE0 and HISS are single points at those structures, at 510 eV. DD-PBE0 has 1/ε∞ = 0.309 of exact exchange, by the film's calculated ε∞, and HISS is a double range-separated hybrid. An even number of electrons was relaxed without spin, and then tested for a lower magnetic state in r²SCAN, but in the hybrids only at saddles with a narrow gap. \"HSE06, relaxed\" is no single point, but has each structure converged again in HSE06. At each charge DFT relaxed starting structures about the site, and for a full shell that stayed there a learned potential proposed more. The lowest form at the site was taken, which needn't be the lowest in the cell. Where hops were searched, it then settled, step by step, into any lower minimum that it reaches with its electrons kept, either over less than 0.2 eV or, if that minimum is no hop away, by a way no higher than its lowest hop. Values are for the settled form unless they say otherwise. A vacancy lies at that O site of the perfect film which is left over when all O are matched to those by the least movement, so it can move while trapped electrons stay on some of the same metals. An ionised one often settles at another site, and its main level then includes that move. Annealing, which wasn't done, would let an ionised one find lower sites and the glass close up further about it, and so raise its levels. A formation energy has the Fermi level at the conduction edge, counts O from ½O₂ and H from ½H₂ at rest, and has Kumagai and Oba's correction for a charge's images. A level (q/q′) is the Fermi level at which those charges tie. Levels are counted from the same method's conduction edge in the perfect cell, with its atoms at rest, so a negative one is in the gap and a positive one in the band. That edge is at Γ, from a 2×2×2 mesh. Electrons that spread over more than a quarter of the atoms are the band's, and give no value. Atoms' shares and charges, lengths and harmonic wavenumbers are r²SCAN's. A free energy adds the ideal gas and three modes for each atom that comes or goes, and no other change in the film's vibrations or edges. To see whether the glass itself had relaxed, each full shell's form was undone, with any missing O put back in the best of up to 25 holes. A form one hop away wasn't, and may include such a gain. It's the end of one of the lowest few hops, and others may end lower. In, Ga and Zn count as bonded to O within 2.65, 2.35 and 2.5 Å, and to H within 2.45, 2.2 and 2.25. A bond to O is broken or made if it passes that by 0.15 Å on both sides. Coordinates are in Å from the O, the vacant site, the H or the middle of two H.", "film's_making": "The film is modelled by 8 cubic, periodic and stoichiometric cells of 174 atoms, with no surface and no hydrogen of their own. A learned potential cooled each from a melt, at 10 K/ps from 1,900 to 700 K, at no pressure. r²SCAN relaxed the cells to zero pressure, though a cube keeps a shear stress of about 1 GPa, and aged them: it put a vacancy (neutral, and +2) or a proton at each O, or a hydride beside each metal atom, relaxed, undid that and relaxed again, and kept any form that was over 0.04 eV lower with no O–O or metal–metal bond. A wider search can still find lower ones. A sputtered or ALD film isn't made so, and its structure may differ.", "known_errors": "At 34 sites r²SCAN's search was repeated with twice the effort and another seed. Of their 60 forms, 49 kept their energy within 0.05 eV. Seven came out lower, by up to 0.4 eV (about 30% of r²SCAN's gap), and four higher, by up to 0.75. Forms in five compositions were relaxed again in cells eight times as large, in r²SCAN at the lower cutoff and with no new search. Some bare vacancies then gave their electrons to the band, and fell by 0.4 to 1.5 eV (30% of r²SCAN's gap or more), so the small cell can hold forms that a film wouldn't. They were all three neutral ones whose filled level lay within 0.3 eV of the conduction edge, three of 13 from there to 0.7, and seven of nine at +1 within 0.6, but none of 13 deeper forms. With electrons kept at the defect, 39 levels moved by 0.05 eV (root mean square; 4% of that gap), and 81 formation energies by 0.06, but 20 others, in which more than five atoms move over 0.5 Å, by 0.18 (15%). At the same structures, 16 r²SCAN levels differed in VASP by 0.04 eV, and 40 formation energies by 0.07 (root mean squares; 3 and 5% of the gap). From each method's conduction edge, 29 levels lay on average 0.57 eV higher in r²SCAN than in the RPA with G₀W₀'s edge, and 0.40 higher in HSE06 (19 and 14% of G₀W₀'s gap). DD-PBE0's and HISS's differed from the RPA's by 2 and 5% of it (root mean squares), though their gaps are 17% wider. Where the ionised vacancy barely stays at its site, how far it settles depends on the search. ", "lab_check": "We found no measured thermodynamic level or formation energy of this defect in an amorphous film, so those and their trends with composition are unchecked. In crystalline ZnO, each method makes the vacancy deep, with no stable +1 charge, as is observed. Its filled level's depth there was 32% (1.0 eV) less than its absorption peak's energy in HSE06, which misses our bar of 0.8 eV, and 9 to 11% less in DD-PBE0 and HISS. With no bar set, 53 neutral vacancies' filled levels in amorphous InGaZnO₄ were compared with the mean optical depths of states in two sorts of transistor, which were put down to vacancies only by comparison with DFT. On average HSE06's were 17 and 31% too shallow, DD-PBE0's 36 and 13% too deep, and HISS's within 15%. HSE06's gap of amorphous InGaZnO₄ is 21% under measured ones, and DD-PBE0's and HISS's are 8 to 9% over.", "cell": {"atoms": "Ga60 Zn12 O102", "side_Å": 12.78, "film's_density_g/cm³": 5.2}, "site": "cell 4, site 165 (Ga3), an O that was chosen at random, apart from its cell's others", "that_O_in_the_perfect_film": {"its_metals_(and_how_many_O_each_has)": "Ga at 1.84 Å (4 O), Ga at 1.86 Å (4 O), Ga at 1.89 Å (4 O)", "Bader_charge_e": -1.3, "electron's_potential_energy_over_the_mean_at_O_eV": -0.44, "atoms_within_3.5_Å_xyz": "O 0.00 0.00 0.00; Ga 0.36 -0.60 1.70; Ga -1.43 1.19 -0.06; Ga 1.60 0.55 -0.85; O 2.17 -0.39 1.67; O 1.80 2.16 0.06; O -2.83 0.03 0.18; O 1.03 0.92 -2.56; O -1.00 2.53 1.11; O -0.88 -2.83 -0.42; O -1.42 2.18 -1.58; O -0.48 0.33 3.11; O 0.40 -2.37 2.09; O 3.12 -0.51 -0.94"}, "cell's_gap_eV": {"r²SCAN": 2.16, "HSE06": 3.33, "DD-PBE0": 4.65, "HISS": 4.38, "HSE06, relaxed": 3.34}, "calculated_static_permittivity_in_the_correction": 11.0, "charges": [{"charge": "+2", "starting_structures": "29, of which 6 went to another place or bonding", "film's_change": {"furthest_move": "O by 1.52 Å", "move_over_0.5_Å": "27 O, 3 Zn and 12 Ga", "bonds_broken": "12 Ga–O and 5 Zn–O", "bonds_made": "13 Ga–O and 2 Zn–O"}, "atoms_within_3.5_Å_xyz": "Ga -0.25 -0.57 1.33; O 1.25 0.42 0.91; O -0.04 -1.86 -0.38; Ga 1.69 0.71 -0.85; O -1.97 -0.17 0.61; O 0.76 0.59 -2.44; Ga -2.31 1.55 -0.08; O 0.63 -2.11 2.04; Ga -1.23 -2.16 -1.69; O -1.14 2.54 1.17; O -1.40 2.35 -1.50; O 1.67 2.56 -0.69; O -0.64 0.27 3.07; O 3.25 -0.38 -0.98; Ga 0.78 -3.30 0.47; O -2.13 -0.86 -2.57", "formation_energy_eV": {"r²SCAN": 4.09, "HSE06": 4.54, "DD-PBE0": 5.84, "HISS": 5.86, "HSE06, relaxed": 4.57}, "of_which_the_images'_correction_in_r²SCAN_eV": 0.23}, {"charge": "+1", "starting_structures": "3, of which 1 gave electrons to the conduction band", "trapped_electrons": {"of_the_highest_filled_level": "Ga with 3 O has 20% (and gains 0.37 e), Ga with 4 O has 20% (and gains 0.33 e)", "closest_of_those_metals": "Ga–Ga at 2.76 Å, against 3.08 in the perfect film"}, "film's_change": {"furthest_move": "O by 1.31 Å", "move_over_0.5_Å": "6 O, 3 Ga and 1 Zn", "bonds_broken": "2 Ga–O and 2 Zn–O", "bonds_made": "6 Ga–O and 3 Zn–O"}, "trapped_electrons'_Kohn–Sham_level_eV": {"r²SCAN": -1.96, "HSE06": -2.75, "DD-PBE0": -3.95, "HISS": -3.5, "HSE06, relaxed": -2.67}, "formation_energy_eV": {"r²SCAN": 5.58, "HSE06": 5.79, "DD-PBE0": 6.49, "HISS": 6.69, "HSE06, relaxed": 5.8}, "of_which_the_images'_correction_in_r²SCAN_eV": 0.14}, {"charge": "0", "starting_structures": "31, of which 6 gave electrons to the conduction band", "trapped_electrons": {"of_the_highest_filled_level": "Ga with 3 O has 20% (and gains 0.67 e), Ga with 3 O has 17% (and gains 0.54 e)", "closest_of_those_metals": "Ga–Ga at 2.46 Å, against 3.08 in the perfect film"}, "film's_change": {"furthest_move": "O by 0.63 Å", "move_over_0.5_Å": "1 O", "bonds_made": "1 Ga–O"}, "atoms_within_3.5_Å_xyz": "Ga 0.14 -0.46 1.45; Ga -1.26 1.04 0.09; Ga 1.92 0.54 -0.80; O 2.02 -0.24 1.07; O 1.02 0.75 -2.42; O 1.80 2.22 -0.07; O -2.87 0.04 0.20; O -1.39 2.06 -1.48; O -0.88 -2.75 -0.43; O 0.43 -2.19 2.00; O -1.02 2.60 1.10; O -0.51 0.29 3.19", "trapped_electrons'_Kohn–Sham_level_eV": {"r²SCAN": -1.93, "HSE06": -2.75, "DD-PBE0": -3.93, "HISS": -3.46, "HSE06, relaxed": -2.73}, "formation_energy_eV": {"r²SCAN": 4.03, "HSE06": 3.89, "DD-PBE0": 4.04, "HISS": 4.39, "HSE06, relaxed": 3.89}, "a_lower_form_one_hop_away": {"hop": "the vacancy moves", "barrier_in_r²SCAN_eV": 1.1, "formation_energy_eV": {"r²SCAN": 3.36, "HSE06": 3.28, "DD-PBE0": 3.47, "HISS": 3.95, "HSE06, relaxed": 3.27}}}], "level_(+2/0)_from_the_conduction_edge_eV": {"r²SCAN": -0.03, "HSE06": -0.32, "DD-PBE0": -0.9, "HISS": -0.74, "HSE06, relaxed": -0.34}, "that_level_with_the_lower_forms_one_hop_away_eV": {"r²SCAN": -0.36, "HSE06": -0.63, "DD-PBE0": -1.18, "HISS": -0.96, "HSE06, relaxed": -0.65}, "stable_charge_at_the_conduction_edge,_before_any_hop": {"r²SCAN": "0", "HSE06": "0", "DD-PBE0": "0", "HISS": "0", "HSE06, relaxed": "0"}, "those_methods_agree_on_it": true, "levels_with_every_charge_at_the_chosen_site_eV": {"(+2/+1)": {"r²SCAN": 1.49, "HSE06": 1.25, "DD-PBE0": 0.65, "HISS": 0.83, "HSE06, relaxed": 1.23}, "(+1/0)": {"r²SCAN": -1.55, "HSE06": -1.89, "DD-PBE0": -2.45, "HISS": -2.31, "HSE06, relaxed": -1.9}}, "correlation_energy_U_there,_the_second_electron's_level_less_the_first's_eV": {"r²SCAN": -3.04, "HSE06": -3.14, "DD-PBE0": -3.1, "HISS": -3.14, "HSE06, relaxed": -3.13}, "notes": ["At charge +1, the program warns of unconfirmed_state in HSE06, DD-PBE0, HISS and relaxed HSE06."], "note_on_the_runs": "A run of rough relaxations has up to four, with the time of all and the steps of the longest.", "run_times": ["rough r²SCAN relaxations of a search, in our DFT code, 24 runs (173 to 174 atoms): 159 to 2,815 s each on 4 vCPUs (AMD EPYC, Intel Xeon).", "relaxations with a learned potential, and not DFT, 2 runs (173 atoms): 5 to 7 s each on one shared H100.", "rough r²SCAN relaxations of a search, in our DFT code, 10 runs (173 to 174 atoms): 9 to 35 s each on one H100.", "r²SCAN relaxation and single point, in our DFT code, 4 runs (173 to 174 atoms): 12 to 20 s each on one H100.", "single points in HSE06, DD-PBE0, HISS, with the search for lower states, in our DFT code, 3 runs (173 atoms): 37 to 223 s each on one H100.", "HSE06 relaxation and single point, in our DFT code, 3 runs (173 atoms): 21 to 67 s each on one H100.", "the molecule O₂ in each method, in our DFT code (2 atoms): 44 s on one H200.", "r²SCAN force constants by finite differences, in our DFT code (174 atoms): 291 s on 8 vCPUs (AMD EPYC 9755).", "rough r²SCAN relaxations of a search, in our DFT code (174 atoms): 8 s on one H200.", "r²SCAN relaxation and single point, in our DFT code (174 atoms): 11 s on one H200.", "single points in HSE06, DD-PBE0, HISS, with the search for lower states, in our DFT code (174 atoms): 35 s on one H200.", "HSE06 relaxation and single point, in our DFT code (174 atoms): 18 s on one H200.", "single points in r²SCAN, HSE06, DD-PBE0, HISS, with the search for lower states, in our DFT code (174 atoms): 113 s on one H200.", "single points in HSE06, with the search for lower states, in our DFT code (174 atoms): 34 s on one H200."]}